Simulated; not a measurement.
{"formula": "Li4CuTeO6", "space_group": "C2", "property": "orbital make-up of the electronic states", "method": {"name": "r²SCAN+U (U = 3 eV on Cu), with Löwdin's projections of the states", "program": "our DFT code", "known_error": "In our tests on eleven compounds of Cr to Ni, VASP's U, which acts on other orbitals than our DFT code's, gave the d states 1 to 9 points more of the valence edge, in one made the lowest empty state another band's, and moved the d states' centre up by up to 0.4 eV and the anion's p down by up to 0.6 in the five where those were compared, while another choice of orbitals often changes a share by 10 to 60% of itself."}, "notes": ["Our DFT code projects the states on free atoms' orbitals, made orthogonal by Löwdin's method, and our own script averages over energy, so counts and shares are approximate.", "A shell's centre is the mean energy of the middle 80% of its filled states, over all its element's atoms, and its marks are the means around their 10% and 90% points. Its count includes its share of the bonds, so a formally empty shell has one too.", "What a shell has below the lowest energy that is counted, as in the 2s bands of N, O and F, is left out, so its count can be short.", "Energies are from the valence-band top, and states are counted down to −12 eV, or −17 for Te 5s. A shell may have gaps between its marks, so its centre is a mean and needn't be a level. Weight in a distant band can pull a mark far out, and the centre too.", "The U lowers the filled states of the shell that it acts on and raises the empty ones, so these figures depend on its size.", "The shares of the highest filled and the lowest empty state are means over any states that are degenerate with them. Those within 0.3 eV can differ, since a flatter band nearby can outweigh that state.", "The rest of the states lies in shells that aren't named, such as most elements' outer s, or in no orbital, as between the atoms. Most metals' empty p shells aren't projected on, so their neighbours' counts and shares take in part of that weight.", "These states are calculated without spin–orbit coupling, which would split Te 5p.", "The remaining notes are on the crystal's structure and ground state.", "In our tests on ten oxides and oxychlorides of divalent Cu, the gap in r²SCAN with a U missed measured ones by 0.4 eV on average, and was from 1.0 too narrow to 0.4 too wide.", "r²SCAN+U can choose the wrong magnetic order, or give one to a crystal that really has none."], "caution": "The crystal's structure or ground state is in some doubt; see the notes after the results.", "values": {"filled_shells": {"Cu 3d": {"electrons_per_atom": 9.2, "centre_eV": -3.27, "lower_mark_eV": -5.4, "upper_mark_eV": -1.0}, "Te 5s": {"electrons_per_atom": 0.7, "centre_eV": -9.42, "lower_mark_eV": -9.6, "upper_mark_eV": -8.8}, "Te 5p": {"electrons_per_atom": 1.3, "centre_eV": -5.61, "lower_mark_eV": -6.2, "upper_mark_eV": -3.7}, "O 2p": {"electrons_per_atom": 5.2, "centre_eV": -2.71, "lower_mark_eV": -5.7, "upper_mark_eV": -0.8}}, "shares_within_0.3_eV_of_the_valence_band_top_percent": {"O 2p": 71, "Cu 3d": 26, "the rest": 3}, "shares_within_0.3_eV_of_the_conduction_band_bottom_percent": {"Cu 3d": 66, "O 2p": 29, "Te 5p": 1, "the rest": 4}, "shares_of_the_highest_filled_state_percent": {"O 2p": 65, "Cu 3d": 32, "the rest": 2}, "shares_of_the_lowest_empty_state_percent": {"Cu 3d": 67, "O 2p": 27, "Te 5p": 1, "the rest": 5}}, "structure": {"cell": {"a": 5.348, "b": 8.689, "c": 5.242, "beta": 113.7}, "sites": [["Li", "2a", 0, 0, 0], ["Li", "2a", 0, 0.3232, 0], ["Li", "2a", 0, 0.6511, 0], ["Li", "2b", 0, 0.4859, 0.5], ["Cu", "2b", 0, 0.155, 0.5], ["Te", "2b", 0, 0.8174, 0.5], ["O", "4c", 0.2214, 0.981, 0.7369], ["O", "4c", 0.2262, 0.6674, 0.7533], ["O", "4c", 0.2314, 0.8174, 0.2931]], "relaxed_in": "r²SCAN+U (U = 3 eV on Cu)", "starting_structure": "a calculated one from the Open Quantum Materials Database"}, "ground_state": {"method": "r²SCAN+U", "program": "our DFT code", "energy_above_hull_meV_per_atom": 0, "magnetic_order": "antiferromagnetic"}, "notes_on_the_results": {"notes": ["The remaining notes are on the crystal's structure and ground state.", "The electrons with a U may settle in several states, and this is the lowest that a search found in this cell."]}, "run_times": {"this_property": ["Our DFT code, r²SCAN+U single point with density of states (24 atoms, 108 k-points, 864-point k-mesh for the density of states, spin-polarised): 3.6 min on 16 vCPUs (Intel Xeon)."]}}